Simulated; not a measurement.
{"formula": "Rb3KAs2O5", "space_group": "Cm", "property": "relaxed structure and formation energy", "method": {"name": "r²SCAN", "program": "dft", "known_error": "On oxides and halides in our tests, it missed measured formation enthalpies by 0.07 eV per atom and volumes by 1% on average. Its competing phases and elements may have used any of our builds. Put on one zero, their energies agreed within 0.13 meV per atom in nine of ten, but about one magnetic run in fifty ended in another state."}, "notes": ["A learned potential took the relaxation's first steps, and DFT finished it. No distortion of lower symmetry was looked for, except any that an order of spins or orbitals brings, so the crystal may be unstable against one.", "The hull is built from a list of measured and predicted phases of these elements, in the same method. Most of those were relaxed by a learned potential and then loosely by DFT, which in a few left the potential's cell as it was.", "A label such as Rb1 counts that element's sites, in the structure's order.", "The formation energy is relative to bcc Rb, bcc K, black As (not its usual form) and O₂ molecules.", "Our list of phases has no other structure of this formula, so none was compared.", "The gap in r²SCAN is typically 20 to 30% too narrow, by our tests."], "values": {"formation_energy_eV_per_atom": -1.698, "energy_above_hull_meV_per_atom": 33, "cohesive_energy_eV_per_atom": 3.79, "band_gap_eV": 3.87, "gap_is_direct": true, "least_direct_gap_eV": 3.87, "density_g_per_cm3": 3.79, "volume_Å3_per_atom": 20.95, "magnetic_order": "none", "dimensions_of_bonding": 3, "is_polar": true, "nearest_neighbours_Å": {"As–O": 1.73, "K–O": 2.68, "Rb–O": 2.74}, "neighbours": {"Rb1": "6 O (2 at 2.88, 2 at 3.01 and 2 at 3.32 Å), 6 As (2 at 3.59, 3 at 3.76 and 1 at 3.97 Å), 3 Rb (1 at 3.65, 1 at 3.75 and 1 at 3.86 Å) and 1 K at 3.79 Å", "Rb2": "4 O (2 at 2.74 and 2 at 2.81 Å), 5 Rb at 3.52 to 3.86 Å, 3 K (2 at 3.59 and 1 at 3.69 Å) and 2 As at 3.80 and 3.87 Å [RbO₄As₂ octahedron, uneven bonds, angles 82 to 98°; 2 more O at 3.74 Å]", "Rb3": "6 O (2 at 2.93, 2 at 2.96 and 2 at 2.98 Å), 4 Rb (1 at 3.52, 1 at 3.75 and 2 at 3.82 Å), 5 As at 3.55 to 3.83 Å and 1 K at 3.59 Å [1 more O at 3.94 Å]", "K": "7 O at 2.68 to 3.19 Å and 2 As at 3.42 and 3.43 Å [2 more As at 3.94 Å]", "As1": "3 O (2 at 1.73 and 1 at 1.88 Å) and 6 Rb at 3.59 to 3.97 Å", "As2": "3 O (2 at 1.73 and 1 at 1.85 Å), 1 K at 3.42 Å and 7 Rb at 3.55 to 3.87 Å", "O1": "2 As at 1.85 and 1.88 Å (137° apart), 1 K at 2.68 Å and 2 Rb at 3.32 Å", "O2": "1 As at 1.73 Å, 4 Rb at 2.74 to 2.96 Å and 1 K at 2.98 Å", "O3": "1 As at 1.73 Å, 2 K at 2.75 and 3.19 Å and 3 Rb (1 at 2.81, 1 at 2.98 and 1 at 3.01 Å)"}, "lowest_mixture_of_other_formulas": [{"formula": "Rb3AsO4", "space_group": "Pnma", "share_of_atoms": 0.667, "formation_energy_eV_per_atom": -1.857, "structure_is_by_analogy": true}, {"formula": "K3AsO4", "space_group": "Pnma", "share_of_atoms": 0.242, "formation_energy_eV_per_atom": -1.88, "structure_is_by_analogy": true}, {"formula": "Rb3As11", "space_group": "Pbcn", "share_of_atoms": 0.053, "formation_energy_eV_per_atom": -0.356, "structure_is_from": "the Materials Project"}, {"formula": "Rb3As7", "space_group": "Pbca", "share_of_atoms": 0.038, "formation_energy_eV_per_atom": -0.472, "structure_is_from": "the Materials Project"}], "energy_above_that_mixture_meV_per_atom": 33}, "structure": {"cell": {"a": 9.635, "b": 6.475, "c": 7.505, "beta": 100.14}, "sites": [["Rb", "2a", 0, 0, 0], ["Rb", "2a", 0.0206, 0, 0.5188], ["Rb", "2a", 0.3353, 0, 0.3405], ["K", "2a", 0.6678, 0, 0.6449], ["As", "2a", 0.3724, 0, 0.8413], ["As", "2a", 0.6633, 0, 0.1877], ["O", "2a", 0.5634, 0, 0.9537], ["O", "4b", 0.094, 0.2911, 0.2863], ["O", "4b", 0.379, 0.2097, 0.7001]], "relaxed_in": "r²SCAN", "before_relaxation": {"source": "a calculated one from the Open Quantum Materials Database", "space_group": "Cm", "cell": {"a": 9.542, "b": 6.481, "c": 7.502, "beta": 98.79}, "sites": [["Rb", "2a", 0, 0, 0], ["Rb", "2a", 0.0159, 0, 0.5193], ["Rb", "2a", 0.3342, 0, 0.343], ["K", "2a", 0.6643, 0, 0.6438], ["As", "2a", 0.3643, 0, 0.8448], ["As", "2a", 0.6638, 0, 0.1841], ["O", "2a", 0.56, 0, 0.9515], ["O", "4b", 0.0936, 0.2875, 0.2875], ["O", "4b", 0.3713, 0.2128, 0.7017]]}}, "notes_on_the_results": {"notes": ["Through its 3 O, each As shares a corner with 1 As (As–O–As 137°). That count leaves out Rb and K.", "The relaxed crystal is itself among the listed phases, one from OQMD.", "No moments survive from a start with parallel spins.", "The band gap is direct, at Γ. The conduction bands are as low at a point near k = (0.31, 0.28, −0.47), to within 0.01 eV. Here k is in the reciprocal axes of the conventional cell."]}, "run_times": {"relaxation_and_ground_state": ["The learned potential PET-MAD, first guess at the structure, which DFT may not use (11 atoms): 10 s on 4 vCPUs (AMD EPYC).", "r²SCAN single point, 2 runs (11 atoms): 15 s (192 k-points) and 22 s (48 k-points, spin-polarised) on 4 vCPUs.", "r²SCAN relaxation (11 atoms, 48 k-points, 7 steps): 24 s on 4 vCPUs (Intel Xeon).", "r²SCAN single point with band energies (11 atoms, 48 k-points, bands at 106 k-points): 6 s on 16 vCPUs (AMD EPYC).", "r²SCAN single point with band energies (11 atoms, 48 k-points, bands at 20 k-points): 8 s on 4 vCPUs (AMD EPYC).", "Together these used 6.9 vCPU-minutes."]}}